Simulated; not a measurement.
{"formula": "FeZr3F15", "space_group": "R-3c", "property": "lattice thermal conductivity", "of": {"temperature_K": 600}, "method": {"name": "the phonons' Boltzmann equation with three-phonon, four-phonon and isotope scattering but none by spins, and wave-like tunnelling between branches, on forces from r²SCAN+U", "program": "The DFT code, phono3py 4.13 and FourPhonon 1.3, with our own scripts for the force constants", "known_error": "In our test of r²SCAN near 300 K on 7 crystals with such strongly damped phonons, it was typically a factor of 1.4 from the measured value, and mostly too low. None of those was a metal or a magnet, or held hydrogen."}, "notes": ["The crystal is taken as perfectly ordered, and any mixing of its elements on one kind of site, as in a solid solution, would usually lower the conductivity, and greatly if their masses differ widely.", "The conductivity is a mean over directions, for the perfect lattice as it is at 0 K, whether or not that survives to this temperature.", "The force constants were fitted to the forces in 38 randomly displaced supercells, with Born charges found by perturbation theory with PBEsol+U, on the crystal as relaxed in that, with a U of 3.5 eV on Fe.", "The forces are those of the ferromagnetic state that was calculated, at 0 K. Heat that the spins carry is left out, and so is their scattering of phonons. That scattering would lower the lattice's part, above all where the spins are disordered. In our test at 300 K, MnF₂, MnO and MnTe, and NiO and Fe₂O₃ with a U, came out at 0.7 to 1.4 times their measured conductivities, but Cr₂O₃ at 3.4 times.", "The strongest bonds set the cubic forces' share, which says little of a loosely held atom.", "The carriers' medians are weighted by the heat that each mode carries, and that of the free path needn't be the product of the other two. These medians follow whichever modes still carry the heat, so more scattering can raise them.", "Branches are counted from the lowest at each wavevector.", "The phonons' mesh has 135 wavevectors, and a listed mode's share of the heat is that of all its equivalent wavevectors together. The modes nearest Γ also stand for the longer waves that the mesh misses, so their shares, and those of the lowest frequencies, depend on the mesh. The four-phonon rates are sampled at random, so the lifetime and share of a mode that is scattered mostly that way can be far off.", "Tunnelling between branches is in the conductivity, and is left out of the shares of the heat and of the medians.", "An element's sites are numbered in the order in which the structure lists them.", "The heat capacity and the diffusivity too are the vibrations' alone.", "Wavevectors q are in the reciprocal axes of the conventional cell. After ≡ comes the shortest equivalent one.", "The remaining notes are on the crystal's structure and ground state.", "In our tests on five chlorides and bromides, the gap in r²SCAN with a U was up to 1.5 eV too narrow. We have tested no fluoride, whose gap may be several eV too narrow.", "r²SCAN+U can choose the wrong magnetic order, or give one to a crystal that really has none."], "caution": "Some of these results are doubtful; see the notes after them.", "structure": {"cell": {"a": 11.95, "c": 11.059}, "sites": [["Fe", "6a", 0, 0, 0.25], ["Zr", "18e", 0.432, 0, 0.25], ["F", "18e", 0.7077, 0, 0.25], ["F", "36f", 0.0579, 0.4808, 0.6227], ["F", "36f", 0.0734, 0.155, 0.1486]], "relaxed_in": "r²SCAN+U (U = 2.5 eV on Fe)", "starting_structure": "a guess, made by putting other elements into another crystal's structure, and relaxing or resizing it with learned potentials"}, "values": {"conductivity_W_per_m_K": 2.1, "conductivity_by_axis_W_per_m_K": {"a": 1.9, "b": 1.9, "c": 2.7}, "isotopically_pure_conductivity_W_per_m_K": 2.1, "conductivity_in_100_nm_grains_W_per_m_K": 2.0, "conductivity_by_axis_within_one_100_nm_grain_W_per_m_K": {"a": 1.8, "b": 1.8, "c": 2.5}, "frequency_below_which_heat_is_carried_in_100_nm_grains_cm-1": {"50%": 74, "90%": 241}, "percent_of_heat_by_the_lowest_three_branches_in_100_nm_grains": 49, "lattice_thermal_diffusivity_mm2_per_s": 0.65, "isochoric_heat_capacity_MJ_per_m3_K": 3.28, "heat_carriers": {"median_free_path_nm": 3.9, "median_speed_km_per_s": 3.0, "median_lifetime_ps": 1.2, "percent_of_heat_capacity_that_carries_half_the_heat": 0.85}, "frequency_below_which_heat_is_carried_cm-1": {"50%": 68, "90%": 226}, "percent_of_heat_by_frequency_cm-1": {"0 to 50": 35, "50 to 100": 32, "100 to 150": 14, "150 to 200": 7, "200 to 250": 4, "250 to 300": 4, "over 300": 5}, "percent_of_heat_by_branch": {"1": 22, "2": 20, "3": 11, "4": 8, "5": 3, "6": 3, "7 to 114": 33}, "modes_that_carry_the_most_heat": [{"branch": 2, "at": "q = (1/3, 0, 0)", "equivalent_wavevectors": 6, "frequency_cm-1": 43, "speed_km_per_s": 4.9, "lifetime_ps": 3.1, "percent_of_heat": 5.9}, {"branch": 1, "at": "q = (0, 1/3, 1/5)", "equivalent_wavevectors": 6, "frequency_cm-1": 47, "speed_km_per_s": 5.0, "lifetime_ps": 3.0, "percent_of_heat": 5.0}, {"branch": 3, "at": "q = (0, 0, 1/5)", "equivalent_wavevectors": 2, "frequency_cm-1": 40, "speed_km_per_s": 6.4, "lifetime_ps": 8.5, "percent_of_heat": 4.7}, {"branch": 1, "at": "q = (1/3, 0, 0)", "equivalent_wavevectors": 6, "frequency_cm-1": 36, "speed_km_per_s": 4.0, "lifetime_ps": 3.4, "percent_of_heat": 4.3}, {"branch": 4, "at": "q = (1/3, 0, 0)", "equivalent_wavevectors": 6, "frequency_cm-1": 63, "speed_km_per_s": 5.5, "lifetime_ps": 1.7, "percent_of_heat": 4.1}, {"branch": 1, "at": "q = (0, 0, 1/5)", "equivalent_wavevectors": 2, "frequency_cm-1": 27, "speed_km_per_s": 4.5, "lifetime_ps": 12, "percent_of_heat": 3.2}, {"branch": 2, "at": "q = (0, 0, 1/5)", "equivalent_wavevectors": 2, "frequency_cm-1": 27, "speed_km_per_s": 4.5, "lifetime_ps": 12, "percent_of_heat": 3.2}, {"branch": 4, "at": "q = (0, 1/3, 1/5)", "equivalent_wavevectors": 6, "frequency_cm-1": 68, "speed_km_per_s": 5.0, "lifetime_ps": 1.7, "percent_of_heat": 2.8}], "heat_capacity_weighted_anharmonic_linewidth_percent_of_frequency": 7.0, "cubic_forces_at_classical_thermal_displacements_percent_of_harmonic": 22, "four_phonon_percent_of_heat_carrying_phonons_scattering": 23, "tunnelling_percent_of_conductivity": 51}, "ground_state": {"method": "r²SCAN+U", "program": "dft", "energy_above_hull_meV_per_atom": 5, "magnetic_order": "ferromagnetic", "kind_of_order_is_decided_in_this_method": false}, "notes_on_the_results": {"notes": ["The conductivity would be 16% higher without four-phonon scattering, and unchanged in the relaxation-time approximation.", "Our own correction for the longest sound waves, which phono3py's mesh samples poorly, gives 6% of the conductivity.", "The grains' walls are taken to scatter every phonon. The conductivity in grains includes 1.1 W/(m K) of tunnelling, which was calculated again with the walls' scattering added to the modes' widths. The values by axis within one grain include tunnelling.", "Tunnelling isn't calculated again for the mean values without four-phonon scattering and with one isotope of each element, but is held at 1.1 W/(m K).", "By the fitted force constants, the lowest optical mode at Γ is 67 cm⁻¹, with 51% of its kinetic energy on F (28% on F3 and 20% on F2), 29% on Zr and 20% on Fe; and the lowest mode of the waves that double the cell, at q = (0, 1/2, 1) ≡ (1/2, 1/2, 0), is 27 cm⁻¹, with 69% of its kinetic energy on F (28% on F3 and 28% on F2) and 23% on Zr. Under 40 cm⁻¹ the fit can be off by tens of cm⁻¹, and can hide a weak instability. A mode can be low because its atoms are heavy, so these shares needn't show which atom is held most loosely.", "At 600 K its phonons are strongly damped. Heat then also shifts their frequencies, which is left out, and can change the value by a third or more.", "A separate calculation of its harmonic spectrum, by frozen waves, found no imaginary mode at its own wavevectors.", "The remaining notes are on the crystal's structure and ground state.", "The magnetic order is undecided, since the lowest states are too close to rank with confidence."]}, "run_times": {"this_property": ["Drawing of randomly displaced supercells: 4 s on 4 vCPUs (AMD EPYC).", "r²SCAN+U single point, 42 runs (spin-polarised): from 25 s (152 atoms, 2 k-points) to 2.6 min (190 atoms, 2×2×2 k-mesh) on 16 vCPUs, summing to 34 min.", "PBEsol+U single point (38 atoms, 3×3×3 k-mesh, spin-polarised): 20 s on 4 vCPUs (AMD EPYC).", "PBEsol+U single point (38 atoms, 100 k-points, spin-polarised): 15 s on 16 vCPUs (AMD EPYC).", "PBEsol+U relaxation (38 atoms, 3×3×3 k-mesh, spin-polarised, 5 steps): 14 s on 16 vCPUs (AMD EPYC).", "PBEsol+U single point with band energies, 2 runs (38 atoms, 100 k-points, spin-polarised): 28 s (bands at 30 k-points) and 29 s (bands at 25 k-points) on 16 vCPUs (AMD EPYC).", "PBEsol+U DFPT permittivity and Born charges with their ground state (38 atoms, 3×3×3 k-mesh, further k-points of its own for the field's response, spin-polarised): 53 s on 16 vCPUs (AMD EPYC).", "phono3py and FourPhonon, phonon Boltzmann transport with three-phonon scattering and randomly sampled four-phonon processes, after a fit of force constants to given forces (38 atoms, 135 three-phonon q-points): 6.0 min on 16 vCPUs (AMD EPYC).", "Together these used 11 vCPU-hours."]}}